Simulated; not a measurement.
{"step": "(Cp)* + O* → cyclo[CCHCHCHCH]* + OH*", "abbreviations": {"Cp": "cyclopentadienyl, C5H5"}, "face": "Ir(100)", "about": "Part of a network of reactions for the thermal atomic layer deposition of Ir on itself. The slab was cut from the crystal at rev-vdW-DF2's lattice (a = 3.859 Å), and is 7.7 Å thick, with its lowest 60% of atoms held. In rev-vdW-DF2 its surface energy is 22% above that of the lowest face that was tried, (111). In rev-vdW-DF2's tests of this slab with Cl, CO and an adatom, a finer k-mesh than the energies' moved an energy of adsorption by up to 0.009 eV (0.5%), a wider cell (where the site was the same) by 0.02 eV (0.9%), and more held layers by 0.06 eV (3.3%), where the percentages are of those energies' mean size. This face is as it was cut. A real clean Ir(100) takes on a denser, nearly hexagonal top layer, which many adsorbates undo, and which wasn't calculated.", "method": "Plane-wave PAW DFT in our DFT code. rev-vdW-DF2 made the structures and vibrations, from starts that learned potentials proposed, and r²SCAN+rVV10, optB88-vdW and RPBE are single points on those structures. optB88-vdW is close kin to rev-vdW-DF2, so their agreement shows little, and RPBE has no dispersion, so it binds large fragments too weakly. A star marks what is adsorbed. Each fragment is alone in its cell on a clean face, where a film that grows is crowded and rough. Energies are electronic, with no zero-point energy unless they say so. The slab is Ir80, with its lowest 48 atoms held, in a cell of 1.19 nm² by 22.5 Å, with a dipole correction. Its k-mesh is 2×2 shifted for structures and 3×3 shifted for energies, which are extrapolated from a Gaussian smearing of 0.2 eV. Each energy had a search for lower electronic states. rev-vdW-DF2's also tested for a magnet, and the other methods have spin only where it found one. Wavenumbers are with the slab held still, so by the reduced mass the stretch of a bond to one of its atoms is too low, by up to about half where that atom is much the lighter. Reactants and products are each at their lowest found, and apart, from runs that aren't among those timed here. Atoms count as bonded within 1.22 times the sum of their covalent radii plus 0.1 Å, and hollows of different stacking aren't told apart.", "search": "The learned potential PET-MAD began 18 scans and 40 guesses with the bonds half made, and refined the lowest, which it also tried at 24 other places. Another learned potential climbed from 32 copies of the lowest tops. DFT tried 2 of the lowest paths, and a lower one may exist. Moves between sites and conformers are taken to be faster than the step. One calculator jumped between all these structures, which is the likely cause of any warning on its trajectory's energy.", "known_errors": ["Against 15 barriers of small molecules on Ru, Rh, Ir and NiAl, derived from measurements (three are those of functionals that match molecular beams, one of them RPBE), the mean absolute error was 0.41 eV (46% of the mean size) in rev-vdW-DF2, 0.50 (55%) in r²SCAN+rVV10, 0.35 (39%) in optB88-vdW and 0.16 (18%) in RPBE. On average rev-vdW-DF2 put the 7 from the gas 0.56 eV (77%) too low, the 5 splittings on the surface 0.29 eV (31%) too low and the 3 recombinations 0.28 eV (22%) too high. In rev-vdW-DF2, 29 differences between them of over 0.2 eV (0.87 on average) were 58% off, and 86% had the right sign. So rev-vdW-DF2 missed our pass mark (0.2 eV and 25%, with differences under 50% off and 85% right in sign). RPBE met it. Trends between faces are barely tested. No measured case had a halogen, a precursor or a large ligand, or was on Mo or a silicide.", "A random 162 steps were searched again on PET-MAD alone, about three times as hard and from another seed. In rev-vdW-DF2 its top was over 0.1 eV lower (about 14% of a typical barrier) in 24, and that much higher in 11. Only 10 of the lower ones were converged saddles that lead to the products, and those were at most 0.5 eV lower.", "As a test of the program alone, VASP made r²SCAN+rVV10 single points on the same structures for 1099 steps of smaller fragments without spin. Its barriers differed from our DFT code's by a mean 0.004 eV (0.6% of their mean size), and by at most 0.03."], "outcome": "The top is a saddle that was converged on DFT's forces, with a negative curvature along its mode. DFT relaxations from its two sides gave the structures before and after it. Those could stop at 0.05 eV/Å, so either may be a shelf and no true minimum.", "top_above_the_reactants_eV": {"rev-vdW-DF2": 1.08, "r²SCAN+rVV10": 1.09, "optB88-vdW": 1.14, "RPBE": 1.15, "range": "0.07 eV, 6% of their mean size (0.06 eV without RPBE)"}, "reaction_energy_eV": {"rev-vdW-DF2": 0.54, "r²SCAN+rVV10": 0.5, "optB88-vdW": 0.56, "RPBE": 0.55, "range": "0.06 eV, 11% of their mean size (0.06 eV without RPBE)", "signs": "agree"}, "rates": {"about": "By transition-state theory, at kT/h over the highest in free energy of the top and the two sides, with no tunnelling, diffusion or count of equivalent paths. Where two fragments meet, a constant is per site, and is to be multiplied by both coverages. The adsorbate's atoms vibrate harmonically on a rigid slab, with imaginary modes and those under 50 cm⁻¹ raised to that, which understates the entropy of what is loosely bound.", "°C": [200, 300, 400], "forward": {"rev-vdW-DF2_zero_point_change_to_the_top_eV": -0.08, "rev-vdW-DF2_prefactor_over_the_top_at_300_°C_per_s": "1.9e+12", "log10_rate_constant_per_s": {"rev-vdW-DF2": [1.6, 3.5, 4.8], "r²SCAN+rVV10": [1.6, 3.5, 4.8], "optB88-vdW": [1.0, 3.0, 4.4], "RPBE": [0.9, 2.9, 4.3], "range": [0.7, 0.6, 0.5], "range_without_RPBE": [0.6, 0.5, 0.4]}}, "backward": {"rev-vdW-DF2_zero_point_change_to_the_top_eV": -0.07, "rev-vdW-DF2_prefactor_over_the_top_at_300_°C_per_s": "2.1e+12", "log10_rate_constant_per_s": {"rev-vdW-DF2": [7.3, 8.2, 8.8], "r²SCAN+rVV10": [6.8, 7.8, 8.4], "optB88-vdW": [6.9, 7.9, 8.5], "RPBE": [6.6, 7.6, 8.3], "range": [0.7, 0.6, 0.5], "range_without_RPBE": [0.5, 0.4, 0.4]}}}, "in_rev-vdW-DF2": {"apart": {"(Cp)*": "C to 1 Ir (×5)", "O*": "O to 2 Ir", "cyclo[CCHCHCHCH]*": "C to 1 Ir (×5)", "OH*": "O to 2 Ir"}, "along_the_path": {"before": {"eV_against_the_top_on_the_structures_mesh": -1.15, "parting_C3–H4_Å": 1.09, "forming_H4–O11_Å": 2.19, "bonded": "C to 1 Ir (×5); O to 2 Ir"}, "top": {"eV_against_the_top_on_the_structures_mesh": 0.0, "parting_C3–H4_Å": 1.71, "forming_H4–O11_Å": 1.05, "bonded": "C to 1 Ir (×5); O to 2 Ir"}, "after": {"eV_against_the_top_on_the_structures_mesh": -0.4, "parting_C3–H4_Å": 2.96, "forming_H4–O11_Å": 0.98, "bonded": "C to 1 Ir (×4); C to 2 Ir; O to 2 Ir"}}, "at_the_top": {"bonds_to_the_slab_Å": {"C1–Ir(s)": [2.14], "C3–Ir(s)": [2.12], "C5–Ir(s)": [2.31], "C7–Ir(s)": [2.17], "C9–Ir(s)": [2.15], "O11–Ir(s)": [2.07, 2.07]}, "own_bonds_Å": {"C1–C3": 1.48, "C3–C5": 1.44, "C5–C7": 1.47, "C1–C9": 1.5, "C7–C9": 1.5}, "bader_charge_e": -0.8, "bader_charges_e": {"C1": -0.11, "C3": -0.26, "C5": -0.11, "C7": -0.1, "C9": -0.1, "O11": -0.94}, "work_function_eV": {"clean": 5.81, "with_it": 5.14}, "d_band_centre_of_the_bonded_atoms_when_clean_eV": -2.02, "largest_move_of_a_slab_atom_Å": 0.1, "wavenumbers_cm-1": "101i 131 156 233 322 337 396 413 454 562 612 716 737 788 797 846 889 906 916 946 1005 1027 1101 1134 1151 1214 1252 1272 2118 3014 3026 3050 3098", "structure_Å": "C1 0.00 0.00 1.99; H2 -0.80 0.45 2.60; C3 1.35 0.60 1.95; H4 1.14 2.30 1.92; C5 2.32 -0.45 2.11; H6 3.34 -0.33 2.48; C7 1.65 -1.76 2.09; H8 2.02 -2.59 2.69; C9 0.17 -1.49 2.04; H10 -0.47 -2.07 2.71; O11 0.99 3.28 1.58; Ir(s) -0.43 0.62 0.00; Ir(s) 2.37 0.67 0.09; Ir(s) 2.34 -2.10 0.06; Ir(s) -0.39 -2.07 0.04; Ir(s) -0.44 3.39 0.09; Ir(s) 2.41 3.43 0.07"}}, "run_times": ["a search for a fragment's poses with the learned potential PET-MAD (90 atoms): 502 s on 16 vCPUs (AMD EPYC).", "a search for a step's saddles with the learned potential PET-MAD (91 atoms): 1,315 s on 16 vCPUs (AMD EPYC).", "rev-vdW-DF2 search for a saddle and its ends in our DFT code, with the learned potential PET-MAD choosing the steps (91 atoms): 781 s on 16 vCPUs (AMD EPYC).", "rev-vdW-DF2 relaxation of a slab in our DFT code (80 atoms): 58 s on 16 vCPUs (Intel Xeon).", "rev-vdW-DF2 single point on a slab in our DFT code, with a search for lower electronic states, 3 runs (80 to 91 atoms): 42 to 441 s each on 16 vCPUs (AMD EPYC, Intel Xeon).", "r²SCAN+rVV10 single point on a slab in our DFT code, with a search for lower electronic states, 2 runs (80 to 91 atoms): 184 to 290 s each on 16 vCPUs (AMD EPYC).", "optB88-vdW single point on a slab in our DFT code, with a search for lower electronic states, 2 runs (80 to 91 atoms): 99 to 101 s each on 16 vCPUs (Intel Xeon).", "RPBE single point on a slab in our DFT code, with a search for lower electronic states, 2 runs (80 to 91 atoms): 70 to 84 s each on 16 vCPUs (AMD EPYC, Intel Xeon).", "searches for saddles and their ends with a learned potential, and not DFT (91 atoms): 15 s on one shared H100.", "rev-vdW-DF2 force constants of an adsorbate by finite differences in our DFT code, 2 runs (91 atoms): 660 to 785 s each on 16 vCPUs (AMD EPYC, Intel Xeon)."]}